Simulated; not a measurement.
{"formula": "Ta14WMo", "space_group": "P4/mmm", "property": "relaxed structure and formation energy", "method": {"name": "r²SCAN", "program": "dft", "known_error": "On alloys and other crystals with few anions or none in our tests, it missed measured formation enthalpies by 0.05 eV per atom and volumes by 1.5% on average. Its competing phases and elements may have used any of our builds. Put on one zero, their energies agreed within 0.13 meV per atom in nine of ten, but about one magnetic run in fifty ended in another state."}, "notes": ["A learned potential took the relaxation's first steps, and DFT finished it. No distortion of lower symmetry was looked for, except any that an order of spins or orbitals brings, so the crystal may be unstable against one.", "The values with spin–orbit coupling rest on a further run, with no atom moved. All the others leave it out.", "The hull is built from a list of measured and predicted phases of these elements, in the same method. Most of those were relaxed by a learned potential and then loosely by DFT, which in a few left the potential's cell as it was.", "In our tests the cohesive energies of 22 transition metals missed by 0.4 eV per atom on average, and a compound carries its elements' errors in proportion.", "The states at the Fermi level are averaged over about 0.1 eV.", "A label such as Ta1 counts that element's sites, in the structure's order.", "The formation energy is relative to bcc Ta, bcc W and bcc Mo.", "Our list of phases has no other structure of this formula, so none was compared."], "values": {"formation_energy_eV_per_atom": -0.028, "energy_above_hull_meV_per_atom": 24, "cohesive_energy_eV_per_atom": 7.84, "band_gap_eV": 0.0, "states_at_fermi_level_per_eV_per_atom": 1.13, "unenhanced_sommerfeld_coefficient_mJ_per_K2_per_mol_of_atoms": 2.65, "density_g_per_cm3": 16.49, "volume_Å3_per_atom": 17.71, "magnetic_order": "none", "formation_energy_with_spin_orbit_eV_per_atom": -0.029, "band_gap_with_spin_orbit_eV": 0.0, "states_at_fermi_level_with_spin_orbit_per_eV_per_atom": 1.16, "dimensions_of_bonding": 3, "is_polar": false, "nearest_neighbours_Å": {"Ta–Mo": 2.82, "Ta–Ta": 2.82, "Ta–W": 2.83}, "neighbours": {"Ta1": "12 Ta (8 at 2.87 and 4 at 3.28 Å) and 2 W at 3.29 Å", "Ta2": "12 Ta (8 at 2.86 and 4 at 3.28 Å) and 2 Mo at 3.29 Å", "Ta3": "10 Ta (8 at 2.82 and 2 at 3.29 Å), 2 W at 3.28 Å and 2 Mo at 3.28 Å", "Ta4": "14 Ta (8 at 2.87, 4 at 3.28 and 2 at 3.29 Å)", "Ta5": "1 Mo at 2.82 Å, 12 Ta (6 at 2.82 to 2.87 and 6 at 3.22 to 3.36 Å) and 1 W at 2.83 Å", "W": "14 Ta (8 at 2.83, 4 at 3.28 and 2 at 3.29 Å)", "Mo": "14 Ta (8 at 2.82, 4 at 3.28 and 2 at 3.29 Å)"}, "lowest_mixture_of_other_formulas": [{"formula": "Ta", "space_group": "P-42_1m", "share_of_atoms": 0.531, "formation_energy_eV_per_atom": -0.01, "lies_below_the_elements_reference": true, "structure_is_from": "the Materials Project"}, {"formula": "Ta3W", "space_group": "Immm", "share_of_atoms": 0.25, "formation_energy_eV_per_atom": -0.064, "structure_is_from": "Alexandria"}, {"formula": "Ta5Mo2", "space_group": "C2/m", "share_of_atoms": 0.219, "formation_energy_eV_per_atom": -0.141, "structure_is_from": "Alexandria"}], "energy_above_that_mixture_meV_per_atom": 24}, "structure": {"cell": {"a": 6.562, "c": 6.579}, "sites": [["Ta", "1a", 0, 0, 0], ["Ta", "1c", 0.5, 0.5, 0], ["Ta", "2e", 0, 0.5, 0.5], ["Ta", "2f", 0, 0.5, 0], ["Ta", "8r", 0.2504, 0.2504, 0.2556], ["W", "1b", 0, 0, 0.5], ["Mo", "1d", 0.5, 0.5, 0.5]], "relaxed_in": "r²SCAN", "before_relaxation": {"source": "a calculated one from the Alexandria database", "space_group": "P4/mmm", "cell": {"a": 6.584, "c": 6.608}, "sites": [["Ta", "1a", 0, 0, 0], ["Ta", "1c", 0.5, 0.5, 0], ["Ta", "2e", 0, 0.5, 0.5], ["Ta", "2f", 0, 0.5, 0], ["Ta", "8r", 0.2503, 0.2503, 0.2551], ["W", "1b", 0, 0, 0.5], ["Mo", "1d", 0.5, 0.5, 0.5]]}}, "notes_on_the_results": {"notes": ["The relaxed crystal is itself among the listed phases, one from Alexandria.", "No lower state came from starting with parallel or opposed spins."]}, "run_times": {"relaxation_and_ground_state": ["The learned potential PET-MAD, first guess at the structure, which DFT may not use (16 atoms): 11 s on 4 vCPUs (AMD EPYC).", "r²SCAN single point, 21 runs (16 atoms): from 11 s (108 k-points, light settings) to 32 s (108 k-points, spin-polarised, light settings) on 4 vCPUs (AMD EPYC), summing to 7.7 min.", "r²SCAN single point, 2 runs (16 atoms): 16 s (686 k-points) and 16 s (108 k-points, spin-polarised, light settings) on 16 vCPUs (AMD EPYC).", "r²SCAN relaxation (16 atoms, 128 k-points, 5 steps): 12 s on 16 vCPUs (AMD EPYC).", "r²SCAN single point with band energies (16 atoms, 150 k-points, bands at 98 k-points): 16 s on 16 vCPUs (AMD EPYC).", "r²SCAN single point with density of states (16 atoms, 5×5×5 k-mesh, 10×10×10 k-mesh for the density of states): 16 s on 16 vCPUs (AMD EPYC).", "r²SCAN+SOC single point with density of states (16 atoms, 5×5×5 k-mesh, 10×10×10 k-mesh for the density of states): 50 s on 16 vCPUs (AMD EPYC).", "Together these used 65 vCPU-minutes."]}}